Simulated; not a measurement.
{"formula": "Rb3NaPu2O9", "space_group": "P-3m1", "property": "relaxed structure and formation energy", "method": {"name": "r²SCAN+U (U = 1 eV on Pu)", "program": "dft", "known_error": "On 18 oxides and halides of Np and Pu in our tests, each left out of the fit of its elements' energies, it missed measured formation enthalpies by 0.04 eV per atom on average, but, partly against estimated enthalpies, it put some halides 0.05 to 0.27 too low."}, "notes": ["A learned potential took the relaxation's first steps, and DFT finished it. No distortion of lower symmetry was looked for, except any that an order of spins or orbitals brings, so the crystal may be unstable against one.", "The values with spin–orbit coupling rest on a further run, with no atom moved and the spins started along c. All the others leave it out.", "The hull is built from a list of measured and predicted phases of these elements, in the same method. Most of those were relaxed by a learned potential and then loosely by DFT, which in a few left the potential's cell as it was.", "The energies of the metals with a U, and of O₂, F₂ and Cl₂, each have a shift that is fitted to measured formation enthalpies.", "The density takes Pu's mass number as 244.", "A label such as Rb1 counts that element's sites, in the structure's order.", "The formation energy is relative to bcc Rb, bcc Na, Pu's fitted energy and O₂'s fitted energy.", "Our list of phases has no other structure of this formula, so none was compared.", "The moments on plutonium are the spins alone, without the orbital moment, which opposes the spin and is usually as large or larger. The real moments on plutonium, and their order, may be quite different, or they may vanish.", "Plutonium has no stable isotope, so this crystal is radioactive.", "The formation energy isn't corrected for spin–orbit coupling.", "In our tests on NpO₂ and PuO₂, the gap in r²SCAN+U was 0.9 to 1.4 eV too narrow (against the measured gaps in McCleskey et al., J. Appl. Phys. 113, 013515, 2013).", "With spin–orbit coupling a gap in r²SCAN+U is usually too narrow, so it needn't be nearer the real one than the gap without.", "r²SCAN+U can choose the wrong magnetic order, or give one to a crystal that really has none."], "caution": "Some of these results are doubtful; see the notes after them.", "structure": {"cell": {"a": 6.077, "c": 7.523}, "sites": [["Rb", "1a", 0, 0, 0], ["Rb", "2d", "1/3", "2/3", 0.3489], ["Na", "1b", 0, 0, 0.5], ["Pu", "2d", "1/3", "2/3", 0.841], ["O", "3e", 0.5, 0, 0], ["O", "6i", 0.1845, 0.8155, 0.6948]], "relaxed_in": "r²SCAN+U (U = 1 eV on Pu)", "before_relaxation": {"source": "a calculated one from the Alexandria database", "space_group": "P-3m1", "cell": {"a": 6.167, "c": 7.632}, "sites": [["Rb", "1a", 0, 0, 0], ["Rb", "2d", "1/3", "2/3", 0.3498], ["Na", "1b", 0, 0, 0.5], ["Pu", "2d", "1/3", "2/3", 0.8434], ["O", "3e", 0.5, 0, 0], ["O", "6i", 0.1852, 0.8148, 0.6968]]}}, "values": {"formation_energy_eV_per_atom": -2.239, "energy_above_hull_meV_per_atom": 71, "band_gap_eV": 1.77, "gap_is_direct": true, "least_direct_gap_eV": 1.77, "density_g_per_cm3": 6.29, "volume_Å3_per_atom": 16.04, "magnetic_order": "antiferromagnetic", "kind_of_order_is_decided_in_this_method": true, "net_moment_μB_per_formula_unit": 0.0, "band_gap_with_spin_orbit_eV": 1.32, "dimensions_of_bonding": 3, "is_polar": false, "nearest_neighbours_Å": {"Pu–O": 1.91, "Na–O": 2.43, "Rb–O": 3.01}, "neighbours": {"Rb1": "12 O (6 at 3.01 and 6 at 3.04 Å) [RbO₁₂ cuboctahedron]", "Rb2": "12 O (3 at 3.04, 6 at 3.06 and 3 at 3.16 Å) [RbO₁₂ cuboctahedron]", "Na": "6 O at 2.43 Å [NaO₆ octahedron]", "Pu": "6 O (3 at 1.91 and 3 at 2.12 Å) [PuO₆ octahedron, uneven bonds]", "O1": "2 Pu at 2.12 Å (180° apart) and 4 Rb (2 at 3.04 and 2 at 3.16 Å)", "O2": "1 Pu at 1.91 Å, 1 Na at 2.43 Å and 4 Rb (1 at 3.01, 1 at 3.04 and 2 at 3.06 Å)"}, "shortest_distances_of_other_pairs_Å": {"Rb–Na": 3.69, "Rb–Pu": 3.7}, "lowest_mixture_of_other_formulas": [{"formula": "Rb4NaPu3O12", "space_group": "I4/mmm", "share_of_atoms": 0.857, "formation_energy_eV_per_atom": -2.449, "structure_is_from": "Alexandria"}, {"formula": "RbO2", "space_group": "I4/mmm", "share_of_atoms": 0.086, "formation_energy_eV_per_atom": -1.022, "structure_is_from": "the Materials Project"}, {"formula": "Na5PuO6", "space_group": "C2/m", "share_of_atoms": 0.057, "formation_energy_eV_per_atom": -2.155, "structure_is_by_analogy": true}], "energy_above_that_mixture_meV_per_atom": 71}, "notes_on_the_results": {"notes": ["Through its 6 O, Na shares corners with 6 Pu. Through its 6 O, Pu shares corners with 3 Na and 3 Pu (Pu–O–Pu 180°). That count leaves out Rb.", "Occupations of the f shells' natural orbitals, out of 1 for each spin, with U = 1 eV on Pu: Pu, majority 0.99, 0.52, 0.50 × 2, 0.27, 0.24 × 2 and minority 0.34, 0.32 × 2, 0.23, 0.21 × 2, 0.00. These 5f orbitals are found without spin–orbit coupling, which would mix them, so the real states are combinations of them.", "The electrons with a U may settle in several states, and this is the lowest that a search found in this cell.", "The band gap is direct, at A."]}, "run_times": {"relaxation_and_ground_state": ["The learned potential PET-OMat, first guess at the structure, which DFT may not use (15 atoms): 9 s on 4 vCPUs (AMD EPYC).", "r²SCAN+U single point, 12 runs: from 10 s (15 atoms, 36 k-points, light settings) to 2.2 min (15 atoms, 144 k-points, spin-polarised) on 4 vCPUs (Intel Xeon), summing to 8.4 min.", "r²SCAN+U single point, 5 runs (spin-polarised): from 11 s to 21 s (both of those: 30 atoms, 18 k-points, light settings) on 16 vCPUs, summing to 85 s.", "r²SCAN+U search for the lowest filling of the orbitals, 2 runs (15 atoms, 18 k-points, spin-polarised, light settings): 33 s to 2.3 min each on 4 vCPUs (Intel Xeon).", "r²SCAN+U relaxation (15 atoms, 36 k-points, spin-polarised, 5 steps): 33 s on 16 vCPUs (Intel Xeon).", "r²SCAN+U single point with band energies, 2 runs (15 atoms, 144 k-points, spin-polarised): 48 s (bands at 38 k-points) and 49 s (bands at 11 k-points) on 16 vCPUs (Intel Xeon).", "r²SCAN+U single point with band energies (15 atoms, 36 k-points, bands at 8 k-points, spin-polarised): 62 s on 4 vCPUs (Intel Xeon).", "r²SCAN+U+SOC single point with band energies, 2 runs (15 atoms, 36 k-points): 58 s (bands at 8 k-points) and 2.1 min (with a search for the band edges over many further k-points) on 16 vCPUs (Intel Xeon).", "Together these used 2.6 vCPU-hours."]}}